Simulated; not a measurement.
{"formula": "Ce4Si3S12", "space_group": "R3c", "property": "refractive index and optical absorption", "method": {"name": "r²SCAN by independent particles, moved to HSE06's gap, without excitons, local fields, phonons or spin–orbit coupling", "program": "dft", "known_error": "We have no test on magnets, and in our tests on 54 other crystals with direct gaps over 1.2 eV, it missed the refractive index measured below the gap by 3% on average."}, "notes": ["Spin–orbit coupling, which is left out, splits a partly filled f shell, and may change the gap and this spectrum markedly.", "The onsets share the error of HSE06's gap. We have no test on such magnets, and in our tests on 44 magnetic insulators of 3d metals HSE06 missed the measured gap by 0.7 eV on average.", "The remaining notes are on the crystal's structure and ground state.", "A real form can lie above another if it is made at high pressure or temperature. DFT can also misrank two forms, as r²SCAN puts rutile above anatase, and hcp Co above bcc.", "r²SCAN leaves the 4f electron of trivalent Ce at the Fermi level, which can make an insulator a metal. A partly filled 4f shell has several states in r²SCAN, and a calculation can end in one that is up to 0.1 eV per atom above the lowest.", "r²SCAN can choose the wrong magnetic order, or give one to a crystal that really has none."], "caution": "Some of these results are doubtful; see the notes after them.", "values": {"refractive_index_at_long_wavelengths": 2.29, "electronic_permittivity": 5.23, "refractive_index_at_589_nm": 2.36, "refractive_index_at_589_nm_by_polarisation": {"across c": 2.35, "along c": 2.38}, "birefringence_at_long_wavelengths": 0.018, "birefringence_at_589_nm": 0.026, "abbe_number": 22, "onset_of_direct_absorption_at_1_per_μm_eV": 3.05, "onset_above_band_gap_eV": 0.04, "onset_of_direct_absorption_at_10_per_μm_eV": 4.95, "direct_absorption_at_589_nm_per_μm": 0, "efficiency_of_an_ideal_solar_cell_0.5_μm_thick_by_direct_absorption_percent": 3.1}, "structure": {"cell": {"a": 19.297, "c": 8.015}, "sites": [["Ce", "6a", 0, 0, 0], ["Ce", "18b", 0.0035, 0.2319, 0.2083], ["Si", "18b", 0.1476, 0.4671, 0.3233], ["S", "18b", 0.0014, 0.268, 0.8479], ["S", "18b", 0.083, 0.2013, 0.5072], ["S", "18b", 0.1256, 0.06, 0.75], ["S", "18b", 0.1534, 0.3811, 0.1696]], "relaxed_in": "r²SCAN", "starting_structure": "a measured one from the Crystallography Open Database"}, "ground_state": {"method": "r²SCAN", "program": "dft", "energy_above_hull_meV_per_atom": 13, "magnetic_order": "ferromagnetic", "kind_of_order_is_decided_in_this_method": false}, "notes_on_the_results": {"notes": ["Every transition is moved up by 2.16 eV, which makes the least direct gap 3.01 eV, as in HSE06. That is also its band gap, to within 0.02 eV.", "The transition across r²SCAN's least direct gap, at Γ, is forbidden or nearly so: its Kane energy 2|p|²/m is under 0.01 eV. The first transition at that point whose mean Kane energy is 1 eV or more lies 2.08 eV higher.", "Up to 10 eV, the mean ε₂, smoothed by 0.1 eV, has peaks of 0.50 at 3.2 eV and 9.6 at 8.3 eV.", "Sunlight (AM1.5G) offers 1.8 mA/cm² above the band gap of 3.00 eV, of which a film 500 nm thick on a mirror, with no reflection at its front, absorbs 1.3. With only the radiative loss of a perfect absorber with that gap, a film's efficiency would be 3.1%. That is as uncertain as the absorption near the edge.", "The shift exceeds the gap that it corrects, so the strength of the absorption near the edge is uncertain. Where that absorption is strong, the index is uncertain too, even at long wavelengths. In a magnet one shift for all transitions is crude, and those within an ion's own shell, which colour many such crystals, are missing. r²SCAN misplaces the f levels of Ce, so the transitions from or to them are unreliable.", "The remaining notes are on the crystal's structure and ground state.", "The crystal lies 13 meV per atom above another structure of this formula, one built by analogy with a form of Gd₄Si₃S₁₂, in space group P2_1/c.", "The magnetic order is undecided, since the lowest states are too close to rank with confidence.", "Beside the open 4f shell of trivalent Ce, the gap in r²SCAN usually opens at the 4f levels, and one of this size was typically a third of HSE06's in our tests."]}, "run_times": {"this_property": ["HSE06 single point with band energies (38 atoms, 3×3×3 k-mesh, bands at 5 k-points, spin-polarised): 49 min on 32 vCPUs (AMD EPYC).", "r²SCAN single point with independent-particle optics, with its SCF unconverged, 2 runs (38 atoms, 54 k-points, 256 empty bands, spin-polarised): 13 to 23 min each on 16 vCPUs (AMD EPYC).", "r²SCAN single point with independent-particle optics (38 atoms, 54 k-points, 256 empty bands, k·p interpolation between the k-points, spin-polarised): 80 min on 32 vCPUs (AMD EPYC).", "r²SCAN single point with independent-particle optics (38 atoms, 54 k-points, 1 k-point for the optics, 151 empty bands, spin-polarised): 30 min on 16 vCPUs (AMD EPYC).", "Together these used 87 vCPU-hours."]}}